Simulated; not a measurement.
{"formula": "Zr2Al3", "space_group": "Fdd2", "property": "surface energy and work function", "of": {"face": "(1 1 1)", "terminations": ["Al, with Al at 0.32 Å and Zr at 0.57 Å beneath it as cut", "ZrAl, with Zr at 0.69 Å beneath it as cut"]}, "method": {"name": "r²SCAN on a slab", "program": "dft", "known_error": "In our r²SCAN tests, work functions were 0.2 eV too low on average and up to 0.7 (37 faces of 16 crystals), and five elements' mean surface energies within 21% of measurement; compounds' are untested."}, "notes": ["The surface stress is rough: in our test on one face of a metal, it went from 0.8 to 1.9 N/m with the mesh and the thickness.", "The slab's two sides differ, so its energy and stress are their means, and any pair of numbers is in the order of the terminations.", "The slab is bare and stoichiometric. A learned potential (PET-OMat) chose its cut and starting positions, from which r²SCAN relaxed it, with its middle held. A reconstruction may have been missed, and no other thickness was tried."], "values": {"mean_surface_energy_J_per_m2": 1.95, "work_function_eV": [4.18, 3.94], "mean_tensile_surface_stress_averaged_over_directions_N_per_m": 1.6, "outer_atoms_move_out_from_slab_middle_A": [{"Al": -0.2}, {"Zr": -0.16, "Al": -0.02}]}, "structure": {"cell": {"a": 9.59, "b": 13.942, "c": 5.569}, "sites": [["Zr", "16b", 0.0688, 0.1973, 0], ["Al", "8a", 0, 0, 0.1404], ["Al", "16b", 0.069, 0.1156, 0.5076]], "relaxed_in": "r²SCAN", "starting_structure": "a calculated one from the Materials Project", "slab": {"atoms": 30, "thickness_A": 13.7, "surface_cell": {"a": 5.54, "b": 7.51, "gamma": 100.7}}}, "ground_state": {"method": "r²SCAN", "program": "dft", "energy_above_hull_meV_per_atom": 8, "magnetic_order": "none"}, "notes_on_the_results": {"notes": ["The cut breaks 29.3 Zr–Al (2.88 to 3.20 Å), 9.8 Al–Al (2.64 to 2.78 Å) and 7.3 Zr–Zr (3.41 to 3.43 Å) bonds per nm², for the two new faces together.", "Another cut of this face gives 1.94 J/m², as the mean of its two sides."]}, "run_times": {"this_property": ["The learned potential PET-OMat, first guess at the structure, which DFT may not use (10 atoms): 11 s on 4 vCPUs (AMD EPYC).", "The learned potential PET-OMat, screening and relaxations of candidate slabs, 4 runs (at most 112 atoms): from 29 s (1 face) to 3.4 min (12 faces) on 16 vCPUs (Intel Xeon), summing to 5.2 min.", "r²SCAN relaxation in a fixed cell (30 atoms, 35 k-points, cell with vacuum, 5 steps): 95 s on 4 vCPUs (AMD EPYC 9R45).", "r²SCAN relaxation in a fixed cell, 2 runs (cell with vacuum): 44 s (20 atoms, 49 k-points, 5 steps) and 64 s (30 atoms, 35 k-points, 6 steps) on 16 vCPUs (Intel Xeon).", "r²SCAN relaxation in a fixed cell, 2 runs (cell with vacuum): 5 s (30 atoms, 35 k-points, 5 steps) and 5 s (40 atoms, 28 k-points, 6 steps) on one H100 GPU.", "r²SCAN single point, 7 runs: from 2.0 min (10 atoms, 1,200 k-points) to 4.4 min (30 atoms, 80 k-points, cell with vacuum) on 4 vCPUs (Intel Xeon), summing to 23 min.", "r²SCAN single point, 2 runs: 27 s (10 atoms, 10×10×10 k-mesh) and 59 s (20 atoms, 100 k-points, cell with vacuum) on 16 vCPUs (Intel Xeon).", "Together these used 3.9 vCPU-hours and 10 s of an H100.", "These runs were for 5 cuts of its faces together."]}}